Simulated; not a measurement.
{"formula": "Ba8AgN2", "space_group": "C2/m", "property": "orbital make-up of the electronic states", "method": {"name": "r²SCAN+rVV10, with Löwdin's projections of the states", "program": "our DFT code", "known_error": "In our tests on 61 crystals, our DFT code and VASP agreed within 0.05 eV on a centre and 1 point on a share nine times in ten, but another choice of orbitals often changes a share by 10 to 60% of itself, and typically moves a centre by 0.1 eV, or by 0.3 for an early metal's d and 0.7 for a metal's p."}, "notes": ["Our DFT code projects the states on free atoms' orbitals, made orthogonal by Löwdin's method, and our own script averages over energy, so counts and shares are approximate.", "A shell's centre is the mean energy of the middle 80% of its filled states, over all its element's atoms, and its marks are the means around their 10% and 90% points. Its count includes its share of the bonds, so a formally empty shell has one too.", "What a shell has below the lowest energy that is counted, as in the 2s bands of N, O and F, is left out, so its count can be short.", "Energies are from the Fermi level, and states are counted down to −12 eV, or −17 for Ba 5p. A shell may have gaps between its marks, so its centre is a mean and needn't be a level. Weight in a distant band can pull a mark far out, and the centre too.", "Densities of states are of both spins, and are converged to about 5%, except beside narrow peaks and in dips. Those at the Fermi level are averaged over about 0.1 eV, so beside a steep edge they take in its tail.", "The rest of the states lies in shells that aren't named, such as most elements' outer s, or in no orbital, as between the atoms. Most metals' empty p shells aren't projected on, so their neighbours' counts and shares take in part of that weight.", "The empty d shell of Ba is projected on for the shares, and not for the counts.", "The d shell of Ba is wide enough to take in part of the neighbours' states, so its weight at the Fermi level can be too high.", "These states are calculated without spin–orbit coupling, which would split Ba 5p.", "The remaining notes are on the crystal's structure and ground state.", "r²SCAN+rVV10 can give a metal moments that are too large, or that the real one lacks, and can choose the wrong order."], "caution": "The crystal's structure or ground state is in some doubt; see the notes after the results.", "structure": {"cell": {"a": 14.5, "b": 10.766, "c": 7.378, "beta": 91.26}, "sites": [["Ba", "4i", 0.18, 0, 0.306], ["Ba", "4i", 0.3609, 0, 0.7458], ["Ba", "8j", 0.1191, 0.1921, 0.7493], ["Ag", "2a", 0, 0, 0], ["N", "4i", 0.1979, 0, 0.6427]], "relaxed_in": "r²SCAN+rVV10", "starting_structure": "a calculated one from the Alexandria database"}, "values": {"filled_shells": {"Ba 5p": {"electrons_per_atom": 6.0, "centre_eV": -14.24, "lower_mark_eV": -14.7, "upper_mark_eV": -13.6}, "Ag 4d": {"electrons_per_atom": 9.9, "centre_eV": -5.22, "lower_mark_eV": -5.3, "upper_mark_eV": -5.1}, "N 2p": {"electrons_per_atom": 4.7, "centre_eV": -2.09, "lower_mark_eV": -2.3, "upper_mark_eV": -1.7}}, "states_at_the_fermi_level_per_eV_per_atom": 0.62, "mean_states_per_eV_per_atom_in_ranges_from_the_fermi_level": {"−1.5 to 0 eV": 0.54, "−0.3 to 0 eV": 0.62, "0 to 0.3 eV": 0.69, "0 to 1.5 eV": 1.26}, "shares_at_the_fermi_level_percent": {"Ba 5d": 68, "N 2p": 4, "the rest": 28}, "states_at_the_fermi_level_per_eV_per_atom_of_its_element": {"Ba 5d": 0.58, "Ag 4d": 0.01, "N 2p": 0.14}}, "ground_state": {"method": "r²SCAN+rVV10", "program": "our DFT code", "energy_above_hull_meV_per_atom": 56, "magnetic_order": "ferromagnetic", "kind_of_order_is_decided_in_this_method": false}, "notes_on_the_results": {"notes": ["Within 1.5 eV of the Fermi level the density of states, per eV and atom and averaged over about 0.1 eV, is highest (1.90) at +1.15 eV. Within 1.5 eV of the Fermi level it is lowest (0.12) at the lower end of that range.", "The remaining notes are on the crystal's structure and ground state.", "The crystal's relaxation moved far from the starting structure.", "The magnetic order is undecided, since no order with opposed spins was tried."]}, "run_times": {"this_property": ["Our DFT code, r²SCAN+rVV10 single point with density of states, 2 runs (11 atoms, 80 k-points, 576-point k-mesh for the density of states, spin-polarised): 8.1 to 8.9 min each on 16 vCPUs (AMD EPYC).", "Our DFT code, r²SCAN+rVV10 single point with density of states, 2 runs (11 atoms, 392 k-points, 576-point k-mesh for the density of states, spin-polarised): 8.0 to 9.6 min each on 32 vCPUs (AMD EPYC).", "Our DFT code, r²SCAN+rVV10 single point with density of states, with its SCF unconverged, 2 runs (11 atoms, 392 k-points, 576-point k-mesh for the density of states, spin-polarised): 8.5 to 9.4 min each on 16 vCPUs (AMD EPYC).", "Together these used 19 vCPU-hours.", "Of these, the runs added for the analysis of the shells (methods run: r²SCAN+rVV10) used 9.8 vCPU-hours.", "Of these, the runs added for the analysis of the Fermi level (methods run: r²SCAN+rVV10) used 8.9 vCPU-hours.", "A calculation may also rest on runs that weren't added for it."]}}